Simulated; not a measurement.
{"what": "The passage of one Li atom through monolayer 1H-WSe₂ with a vacancy of one W and three of its Se neighbours (cut from the upper face).", "series": ["Metals through monolayer 1H-WSe₂ with a vacancy of one W and three of its Se neighbours (cut from the upper face) (the metal changes)", "Li through openings in monolayer 1H-WSe₂ (the opening changes)"], "method": "Plane-wave PAW DFT in our DFT code, with a smooth cutoff about 450 eV, Gaussian smearing of 0.01 eV, a dipole correction and a search for lower electronic states at each minimum and top. Structures, and every value that names no other method, are from r²SCAN+rVV10 on Γ alone, at its own lattice constant. The values of HSE06+rVV10, rev-vdW-DF2, RPBE are single points at those structures, and not their own minima or saddles. HSE06's rVV10 has our DFT code's own fitted damping. RPBE has no dispersion. Each value under energies includes the change that r²SCAN+rVV10 gave on a Γ-centred 3×3 k-mesh. The periodic cell is neutral, with one guest, and the sheet free-standing, with no substrate, metal film or field. Energies are static, with no zero-point or thermal terms, and with collinear spin and no spin–orbit coupling.", "search": "The learned potential PET-MAD-S 1.6 proposed the structures: it dropped the atom on up to ten spots of each face (or of one, where they're alike) and put it at 16 random places in the sheet, all within 2.5 Å of the defect's middle, and relaxed 8 ways through, of which 2 had their minima relaxed in DFT. The minima and tops given here were then relaxed in r²SCAN+rVV10, with every atom free and the cell fixed, the tops by a climbing elastic band. The atom was also dropped into the widest channel in r²SCAN+rVV10 itself. The path is the lowest over all those hops, which may be joined through copies by symmetry. Hops that looked far lower than the highest weren't climbed. No path was tried on which the atom stays behind in place of one of the sheet's, so a lower route may exist. The landings and the path were chosen on the coarser k-mesh. In choosing the deepest minimum, three more within 0.15 eV of the lowest were also compared on the finer one.", "lab_check": "The barriers are unchecked, as we found no measured one for a metal's passage through a known opening. Against related measurements, mostly on supported sheets or bulk crystals, r²SCAN+rVV10 missed two of our marks. Taking a top under the free atom's energy plus 0.3 eV as passable, it gave 4 of 5 reported outcomes (3 of them inferred with DFT's help), but not the only one that was blocked, Au at bilayer silica. For K on graphene it gave a binding 46% (0.46 eV) stronger, and a height just over 7% lower, than those on graphite, against marks of 25% and 7%. It met our marks on 6 bond lengths in graphene's holes (1.2% off on average; 4 are EXAFS fits of N-doped carbon powders) and on adatoms' sites and magnetism (5 of 6 right, but not Co's site).", "known_errors": "The search can miss a lower path or minimum. A second one, with other random starts and twice the effort, moved 5 of 58 random cases' barriers by over 0.1 eV: one down by 0.4 eV (53%), and four up by 8 to 14%. Another learned potential led DFT to a barrier over 0.1 eV lower in 2 of 27 (by 4 to 5%), and to such a deeper minimum in 1 of 28 (by 7% of its binding). Cells about twice as large moved 10 barriers by 0.05 eV on average (1.5% of their mean, but 45% of the smallest), and their binding energies by up to 7%, though the cases that depend most on the k-mesh weren't among them. In 4 cases VASP, on the same structures, differed by up to 0.02 eV in the barrier (at most 8%) and up to 0.13 eV in the binding energy (29% of that one).", "definitions": "A minimum counts if the guest has pulled none of the sheet's atoms from its place and lies within 3.3 Å of the defect's axis, or else only where no other was found. A landing is the lowest such one that an atom dropped from that side relaxed into, which can lie within the sheet, or at which the proposed paths stopped at over 2.2 Å from the middle on that side, if the way from there has the same top. A barrier is the path's top over that landing, so it leaves out the energy to get away again afterwards. The binding energy is the free atom's and the empty sheet's, less that of the deepest minimum that counts, which needn't lie on the path. A height is over the sheet's middle plane, as that lies about the atom. The solid metal is bcc Li.", "empty_sheet": {"cell": "W26Se51", "unstrained_lattice_constant_A": 3.299, "faces_are_alike": false, "widest_straight_channel_radius_to_the_nuclei_A": 1.76, "cell_moment_muB": {"r²SCAN+rVV10": 0.0, "HSE06+rVV10": 0.0, "rev-vdW-DF2": 0.0, "RPBE": 0.0}, "highest_filled_and_lowest_empty_level_from_the_upper_vacuum_eV": {"r²SCAN+rVV10": [-5.17, -4.31], "HSE06+rVV10": [-5.39, -4.2]}, "about": "This is the lowest form that was found from starts near the plain cut. One whose atoms have hopped to other sites could be lower.", "largest_move_as_the_opening_relaxed_A": 2.64, "rebuilt": "Its lowest form that was found, which is used here, has moved one Se from a height of -1.7 to 0.9 Å."}, "free_atom_moment_muB": {"r²SCAN+rVV10": 1.0, "HSE06+rVV10": 1.0, "rev-vdW-DF2": 1.0, "RPBE": 1.0}, "outcome": "In r²SCAN+rVV10 the opening holds the atom 1.4 eV more tightly than the perfect sheet does, so getting away costs more than passing.", "energies": {"barrier_from_above_eV": {"r²SCAN+rVV10": 0.25, "HSE06+rVV10": 0.28, "rev-vdW-DF2": 0.22, "RPBE": 0.17}, "barrier_from_below_eV": {"r²SCAN+rVV10": 0.16, "HSE06+rVV10": 0.18, "rev-vdW-DF2": 0.13, "RPBE": 0.06}, "binding_energy_eV": {"r²SCAN+rVV10": 2.65, "HSE06+rVV10": 2.69, "rev-vdW-DF2": 2.52, "RPBE": 2.34}, "top_over_the_free_atom_eV": {"r²SCAN+rVV10": -2.4, "HSE06+rVV10": -2.41, "rev-vdW-DF2": -2.29, "RPBE": -2.17}, "deepest_minimum_over_the_solid_metal_eV": {"r²SCAN+rVV10": -1.02}, "top_over_the_solid_metal_eV": {"r²SCAN+rVV10": -0.78}, "deepest_minimum_over_an_adatom_on_the_perfect_sheet_eV": {"r²SCAN+rVV10": -1.45, "HSE06+rVV10": -1.51, "rev-vdW-DF2": -1.49, "RPBE": -1.66}, "top_over_an_adatom_on_the_perfect_sheet_eV": {"r²SCAN+rVV10": -1.2, "HSE06+rVV10": -1.23, "rev-vdW-DF2": -1.26, "RPBE": -1.48}}, "agreement": {"barrier_from_above": "The 4 functionals span 0.11 eV (44% of r²SCAN+rVV10's value), and agree on the sign.", "binding_energy": "The 4 functionals span 0.35 eV (13% of r²SCAN+rVV10's value), and agree on the sign.", "top_over_the_free_atom": "The 4 functionals span 0.24 eV (10% of r²SCAN+rVV10's value), and agree on the sign."}, "landing_from_above": {"height_A": 0.67, "nearest_neighbours_A": {"Se": [2.44, 2.65], "W": [2.83, 3.02]}, "guest_hirshfeld_moment_muB": 0.01, "guest_bader_charge_e": 0.88, "largest_move_of_a_sheet_atom_A": 0.49, "cell_moment_muB": {"r²SCAN+rVV10": 1.0, "HSE06+rVV10": 1.0, "rev-vdW-DF2": 1.0, "RPBE": 1.0}, "highest_filled_and_lowest_empty_level_from_the_upper_vacuum_eV": {"r²SCAN+rVV10": [-4.89, -4.54], "HSE06+rVV10": [-5.14, -4.47]}}, "landing_from_below": {"height_A": -2.03, "nearest_neighbours_A": {"Se": [2.53, 2.59], "W": [2.95, 3.15]}, "guest_hirshfeld_moment_muB": 0.01, "guest_bader_charge_e": 0.9, "largest_move_of_a_sheet_atom_A": 0.48, "cell_moment_muB": {"r²SCAN+rVV10": 1.0, "HSE06+rVV10": 1.0, "rev-vdW-DF2": 1.0, "RPBE": 1.0}, "highest_filled_and_lowest_empty_level_from_the_upper_vacuum_eV": {"r²SCAN+rVV10": [-4.92, -4.6], "HSE06+rVV10": [-5.15, -4.49]}}, "top_of_the_path": {"height_A": -0.79, "nearest_neighbours_A": {"Se": [2.39, 2.4, 2.4], "W": [3.01, 3.02]}, "guest_hirshfeld_moment_muB": 0.02, "guest_bader_charge_e": 0.86, "largest_move_of_a_sheet_atom_A": 0.58, "cell_moment_muB": {"r²SCAN+rVV10": 1.0, "HSE06+rVV10": 1.0, "rev-vdW-DF2": 1.0, "RPBE": 1.0}, "highest_filled_and_lowest_empty_level_from_the_upper_vacuum_eV": {"r²SCAN+rVV10": [-5.02, -4.69], "HSE06+rVV10": [-5.22, -4.61]}, "energy_of_bending_the_sheet_alone_eV": 0.61}, "path": {"about": "From above to below, in r²SCAN+rVV10, without the finer mesh. Energies count from the landing from above, and the images' include the smearing's entropy.", "steps": [{"minimum_eV": 0.0, "height_A": 0.67, "nearest_neighbours_A": {"Se": [2.44, 2.65], "W": [2.83, 3.02]}}, {"hop": "climbed", "top_eV": "at one of its ends", "images_height_A": [0.67, 0.67, 0.62, 0.59, 0.56], "images_eV": [0.0, 0.0, -0.01, -0.01, -0.01], "images_cell_moment_muB": [1.0, 1.0, 1.0, 1.0, 1.0]}, {"minimum_eV": -0.01, "height_A": 0.56, "nearest_neighbours_A": {"Se": [2.44, 2.63, 2.63], "W": [2.93, 2.94]}}, {"hop": "climbed", "top_eV": 0.24, "images_height_A": [0.56, -0.07, -0.79, -1.26, -1.65, -2.03], "images_eV": [-0.01, 0.11, 0.24, 0.2, 0.12, 0.09], "images_cell_moment_muB": [1.0, 1.0, 1.0, 1.0, 1.0, 1.0]}, {"minimum_eV": 0.09, "height_A": -2.03, "nearest_neighbours_A": {"Se": [2.53, 2.59], "W": [2.95, 3.15]}}], "crosses_this_far_from_the_axis_A": 0.1, "higher_paths_tops_eV": [0.46]}, "structures": {"about": "Cartesian positions in Å, from r²SCAN+rVV10, of the guest and of 24 of the sheet's atoms about its way.", "cell": [[14.846, 8.572, 0.0], [-14.846, 8.572, 0.0], [0.0, 0.0, 17.0]], "empty": ["W 3.30 0.01 -0.01", "Se 4.90 -0.91 1.67", "Se 4.91 -0.97 -1.68", "Se -3.05 1.76 1.53", "Se -3.29 1.90 -1.81", "Se 1.18 -0.68 0.91", "W -1.62 2.91 -0.21", "Se 0.07 1.68 -1.38", "Se -1.61 4.69 1.58", "W 1.68 2.93 -0.11", "Se 3.20 1.92 1.63", "Se 3.30 1.84 -1.72", "Se 1.62 4.75 1.62", "Se 1.69 4.78 -1.76", "W -1.69 -2.92 -0.11", "Se -0.06 -3.73 1.63", "Se 0.05 -3.77 -1.72", "W 1.64 -2.86 -0.01", "Se 3.24 -3.79 1.67", "Se 3.29 -3.77 -1.68", "Se -3.30 -3.78 1.62", "Se -3.30 -3.86 -1.76", "W -3.34 -0.05 -0.21", "Se -1.42 -0.90 -1.38"], "landing_from_above": ["Li -0.56 0.55 0.71", "W 3.31 -0.10 0.07", "Se 4.95 -0.93 1.72", "Se 4.90 -1.00 -1.66", "Se -2.96 1.75 1.48", "Se -3.26 1.89 -1.80", "Se 1.37 -0.80 1.34", "W -1.56 3.01 -0.25", "Se 0.04 1.80 -1.65", "Se -1.59 4.74 1.56", "W 1.55 2.97 -0.15", "Se 3.12 1.94 1.59", "Se 3.23 1.77 -1.66", "Se 1.57 4.76 1.60", "Se 1.68 4.81 -1.79", "W -1.72 -2.88 -0.09", "Se -0.08 -3.74 1.64", "Se 0.08 -3.73 -1.68", "W 1.70 -2.85 0.05", "Se 3.27 -3.82 1.71", "Se 3.31 -3.75 -1.66", "Se -3.33 -3.77 1.62", "Se -3.29 -3.84 -1.75", "W -3.36 -0.12 -0.21", "Se -1.38 -0.87 -1.38"], "landing_from_below": ["Li 1.09 -0.37 -1.89", "W 3.30 -0.14 0.05", "Se 4.94 -0.94 1.72", "Se 4.93 -1.01 -1.66", "Se -3.00 1.78 1.49", "Se -3.28 1.90 -1.79", "Se 1.23 -0.68 1.15", "W -1.56 2.96 -0.25", "Se 0.03 1.92 -1.79", "Se -1.58 4.70 1.56", "W 1.55 2.97 -0.20", "Se 3.10 1.92 1.56", "Se 3.23 1.75 -1.69", "Se 1.57 4.73 1.58", "Se 1.69 4.83 -1.81", "W -1.70 -2.91 -0.10", "Se -0.06 -3.71 1.64", "Se 0.08 -3.73 -1.70", "W 1.69 -2.81 0.02", "Se 3.25 -3.79 1.69", "Se 3.33 -3.76 -1.66", "Se -3.31 -3.77 1.63", "Se -3.29 -3.85 -1.75", "W -3.34 -0.08 -0.19", "Se -1.38 -0.86 -1.32"], "top_of_the_path": ["Li 0.42 -0.23 -0.69", "W 3.33 -0.14 0.09", "Se 4.96 -0.94 1.76", "Se 4.91 -1.02 -1.64", "Se -3.00 1.74 1.46", "Se -3.29 1.90 -1.81", "Se 1.37 -0.79 1.45", "W -1.57 2.95 -0.25", "Se 0.04 1.88 -1.75", "Se -1.58 4.70 1.56", "W 1.56 2.96 -0.19", "Se 3.12 1.92 1.58", "Se 3.25 1.73 -1.65", "Se 1.58 4.73 1.58", "Se 1.69 4.82 -1.80", "W -1.78 -2.83 -0.19", "Se -0.11 -3.66 1.58", "Se 0.13 -3.69 -1.65", "W 1.79 -2.81 0.09", "Se 3.29 -3.83 1.76", "Se 3.34 -3.75 -1.64", "Se -3.31 -3.73 1.58", "Se -3.33 -3.87 -1.80", "W -3.34 -0.11 -0.25", "Se -1.60 -0.97 -1.74"]}, "run_times": ["relaxation with r²SCAN+rVV10 in our DFT code (3 atoms): 8 s on 8 vCPUs (AMD EPYC).", "starting structures, relaxed by the learned potential PET-MAD-S 1.6 (77 atoms): 71 s on 4 vCPUs (AMD EPYC).", "r²SCAN+rVV10 relaxations in our DFT code, with searches for lower electronic states, 37 runs (77 to 78 atoms): 154 to 700 s each on 16 vCPUs (AMD EPYC, Intel Xeon).", "a search for resting places and paths, by the learned potential PET-MAD-S 1.6 (78 atoms): 385 s on 8 vCPUs (Intel Xeon).", "r²SCAN+rVV10 climbing elastic band in our DFT code, with a search for lower electronic states at its top, 5 runs (78 atoms): 465 to 1,024 s each on 16 vCPUs (AMD EPYC).", "single points in our DFT code, with searches for lower electronic states, by r²SCAN+rVV10, rev-vdW-DF2, RPBE, 8 runs (1 to 78 atoms): 48 to 1,242 s each on 16 vCPUs (AMD EPYC, AMD EPYC 9755).", "HSE06+rVV10 single point in our DFT code, started from r²SCAN+rVV10's, with searches for lower electronic states, 5 runs (1 to 78 atoms): 12 to 98 s each on one H200.", "single points in our DFT code, with searches for lower electronic states, by r²SCAN+rVV10 (77 atoms): 471 s on 16 vCPUs (AMD EPYC).", "r²SCAN+rVV10 relaxation of the solid metal in our DFT code (1 atoms): 15 s on 8 vCPUs (AMD EPYC)."]}